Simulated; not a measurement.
{"material": "Sc₅Sn₃ on InAlP₂(110)", "family": "metallic compounds on III–V and II–VI semiconductors", "design": {"semiconductor": "InAlP2", "face": "(110)", "contact": "Sc5Sn3"}, "name": "Sc₅Sn₃ on InAlP₂(110)", "semiconductor": "InAlP2", "semiconductor_face": "(110)", "contact": "Sc5Sn3", "contact_structure": "relaxed from COD 8104090", "contact_space_group": "P6_3/mcm", "spin": "none, so any magnetic order is left out", "terminating_element": null, "segregated_element": null, "method": "Periodic cells of alternating semiconductor and contact, each with two interfaces and its own orientation of the contact, which takes the strain. The learned potential PET-MAD chose each cell's endings and arrangement. Our DFT code then relaxed all but the semiconductor's middle in r²SCAN (PAW, 480 eV). A barrier joins r²SCAN's Fermi level to the bulk's HSE06 band edges through the electrostatic potential in that middle, with spin–orbit coupling in the valence edge. It and the interface energy are means of the cell's two interfaces. The interface energy is against the bulk semiconductor and the strained contact, whose strain energy is the learned potential's, at the chemical potentials given, which are in the middle of any range that is left free, and against the pure element for any added atoms. That with no reservoir has each cell at the potentials that favour it least, of those that the two crystals allow with the difference between the two mixed elements held as given. A relaxation has settled once its forces are under 0.12 eV/Å and the next step promises under 0.03 eV, or once they are under 0.35 eV/Å and two steps have gained under 0.03 eV.", "check_against_measurements": {"summary": "This method failed its comparison with measurements on such contacts. Against 47 published barriers of cleanly laid contacts on III–V crystals, nearly all pure metals and two on an antimony-covered face, it was 0.30 eV off (root mean square), and 0.19 eV too low on average. The difference between two contacts on one crystal was 0.22 eV off, which is worse than the 0.17 eV of predicting none, though the difference between two semiconductors under one metal did beat that. These compounds, the ordered alloys and interface energies are unchecked. So these values are this method's, and aren't known to be a real contact's.", "properties": {}}, "notes": ["every interface is clean and at 0 K; the search lets the outer 3 to 4 Å of each crystal mix, which for a reactive metal can take up most or all of the contact, as that may be only 11 Å thick", "the search is short and can miss the lowest arrangement, and the barriers have no image lowering or band bending", "the k-mesh is shifted to leave out the zone's centre, so states at a band's very edge aren't sampled; a negative barrier means that the Fermi level lies in the band, and its size is rough", "VASP supplied the band edges' small steps from the k-mesh to the true extrema, and the spin–orbit shift", "the two mixed elements' chemical potentials differ as the energies of formation of InP and AlP do, or as nearly as the contact allows", "InAlP₂ is an ordered crystal, which stands for the alloy with equal parts"], "caution": "Some of these results are doubtful; see the notes after them.", "electron_barrier_eV": 0.97, "hole_barrier_eV": 1.26, "hse06_band_gap_eV": 2.23, "interface_energy_J_per_m2": -0.76, "interface_energy_with_no_reservoir_J_per_m2": 0.27, "values_are": "means over the cells", "cells_without_a_result": 0, "barrier_standard_error_eV": 0.14, "barrier_standard_error_is": "from the 0.14 eV by which such a contact's cells usually scatter", "chemical_potentials_against_the_elements_eV": {"In": -0.36, "Al": -1.1, "P": -0.36, "Sc": -0.66, "Sn": -1.1}, "cells": [{"contact_face": "(10-10)", "contact_strains_percent": [-4.8, -6.6], "area_angstrom2": 45.7, "formula": "Al13In13P30Sc20Sn8", "electron_barrier_eV": 0.97, "hole_barrier_eV": 1.26, "interface_energy_J_per_m2": -0.76, "rough_electron_barriers_at_the_semiconductors_upper_and_lower_faces_from_the_field_in_its_middle_eV": [1.04, 0.91], "k_mesh": [6, 4, 1], "largest_force_eV_per_angstrom": 0.054, "relaxation_settled": true, "thickest_mixed_layer_angstrom": 2.4, "contact_atoms": 28, "contact_atoms_over_3.6_angstrom_from_the_semiconductors": 12, "structure_from_the_learned_potential": {"lattice_angstrom": [[0.0, 5.692, 0.0], [-8.024, 0.0, 0.0], [0.19, 1.811, 40.951]], "species": ["Sc", "Sn", "Sn", "Sc", "P", "Sc", "Sc", "P", "Sc", "In", "P", "P", "P", "Al", "Al", "In", "In", "P", "P", "Al", "P", "Al", "P", "In", "In", "P", "P", "Al", "P", "Al", "P", "In", "In", "P", "P", "Al", "P", "Al", "P", "In", "In", "P", "P", "Al", "P", "Al", "P", "P", "P", "In", "In", "Al", "Al", "P", "P", "P", "In", "P", "In", "Sc", "P", "Sc", "P", "Al", "P", "Sc", "Sc", "Sc", "Sn", "Sn", "Sc", "Sc", "Sc", "Sc", "Sc", "Sc", "Sn", "Sn", "Sn", "Sn", "Sc", "Sc", "Sc", "Sc"], "cartesian_positions_angstrom": [[-0.05, 1.42, -15.057], [-6.758, 4.346, -14.962], [-5.102, 1.672, -14.866], [-3.822, 4.607, -14.861], [-1.97, 2.983, -14.831], [-2.874, 1.662, -12.695], [-0.918, 4.298, -12.89], [-0.344, 1.155, -12.551], [-6.007, 5.812, -12.409], [-6.197, 3.013, -11.966], [-3.531, 4.679, -12.165], [-2.062, 1.482, -10.073], [-5.907, 1.178, -9.99], [-0.079, 5.84, -10.093], [-3.825, 5.65, -9.942], [-6.046, 2.868, -8.02], [-1.997, 2.869, -7.994], [-0.009, 4.445, -8.086], [-4.014, 4.363, -7.982], [-4.012, 0.0, -6.018], [-6.018, 1.294, -6.018], [-8.024, 0.0, -6.018], [-2.006, 1.294, -6.018], [-6.018, 2.846, -4.012], [-2.006, 2.846, -4.012], [-4.012, 4.398, -4.012], [-8.024, 4.398, -4.012], [-4.012, 0.0, -2.006], [-6.018, 1.294, -2.006], [-8.024, 0.0, -2.006], [-2.006, 1.294, -2.006], [-6.018, 2.846, 0.0], [-2.006, 2.846, 0.0], [-4.012, 4.398, 0.0], [-8.024, 4.398, 0.0], [-4.012, 0.0, 2.006], [-6.018, 1.294, 2.006], [-8.024, 0.0, 2.006], [-2.006, 1.294, 2.006], [-6.018, 2.846, 4.012], [-2.006, 2.846, 4.012], [-4.012, 4.398, 4.012], [-8.024, 4.398, 4.012], [-4.012, 0.0, 6.018], [-6.018, 1.294, 6.018], [-8.024, 0.0, 6.018], [-2.006, 1.294, 6.018], [-3.994, 4.369, 7.966], [-0.026, 4.386, 8.025], [-6.027, 2.854, 8.023], [-2.005, 2.801, 8.084], [-3.954, 5.636, 9.954], [-0.074, 5.664, 10.032], [-6.034, 1.176, 9.975], [-2.014, 1.33, 10.175], [-3.993, 4.324, 11.858], [-6.026, 2.825, 11.83], [-7.918, 4.532, 12.09], [-2.084, 2.566, 12.498], [-5.648, 5.32, 13.623], [-5.75, 2.644, 14.455], [-0.968, 4.51, 14.426], [-3.186, 5.818, 14.681], [-3.789, 3.667, 15.606], [-7.349, 5.896, 15.866], [-1.56, 1.704, 15.886], [-4.812, 0.817, 16.553], [-6.591, 3.522, 16.686], [-0.926, 3.397, 18.355], [-2.571, 0.525, 18.422], [-3.912, 3.395, 18.492], [-7.58, 0.547, 18.459], [-6.763, 3.386, 20.21], [-4.751, 0.543, 20.22], [-1.746, 4.806, 20.889], [-1.743, 1.963, 20.906], [-7.292, 0.535, 21.382], [-4.22, 3.392, 21.395], [-3.292, 0.564, 23.023], [-0.19, 3.363, 22.979], [-5.742, 1.968, 23.523], [-5.742, 4.808, 23.52], [-0.73, 0.482, 24.15], [-2.764, 3.434, 24.139]]}, "structure_relaxed_in_r2scan": {"lattice_angstrom": [[0.0, 5.692, 0.0], [-8.024, 0.0, 0.0], [0.184, 1.785, 40.941]], "species": ["Sc", "Sn", "Sn", "Sc", "P", "Sc", "Sc", "P", "Sc", "In", "P", "P", "P", "Al", "Al", "In", "In", "P", "P", "Al", "P", "Al", "P", "In", "In", "P", "P", "Al", "P", "Al", "P", "In", "In", "P", "P", "Al", "P", "Al", "P", "In", "In", "P", "P", "Al", "P", "Al", "P", "P", "P", "In", "In", "Al", "Al", "P", "P", "P", "In", "P", "In", "Sc", "P", "Sc", "P", "Al", "P", "Sc", "Sc", "Sc", "Sn", "Sn", "Sc", "Sc", "Sc", "Sc", "Sc", "Sc", "Sn", "Sn", "Sn", "Sn", "Sc", "Sc", "Sc", "Sc"], "cartesian_positions_angstrom": [[-0.033, 1.529, -15.101], [-6.721, 4.415, -14.947], [-5.098, 1.698, -14.862], [-3.809, 4.666, -14.9], [-1.982, 3.045, -14.886], [-2.839, 1.781, -12.731], [-0.969, 4.538, -13.07], [-0.317, 1.311, -12.59], [-5.998, 5.855, -12.438], [-6.611, 3.123, -11.704], [-3.556, 4.722, -12.213], [-2.027, 1.403, -10.092], [-5.921, 1.202, -9.987], [-0.05, 5.706, -10.106], [-3.831, 5.652, -9.972], [-6.031, 2.861, -7.998], [-1.994, 2.831, -8.035], [-0.005, 4.414, -8.052], [-4.006, 4.362, -8.005], [-4.012, 0.0, -6.018], [-6.018, 1.294, -6.018], [-8.024, 0.0, -6.018], [-2.006, 1.294, -6.018], [-6.018, 2.846, -4.012], [-2.006, 2.846, -4.012], [-4.012, 4.398, -4.012], [-8.024, 4.398, -4.012], [-4.012, 0.0, -2.006], [-6.018, 1.294, -2.006], [-8.024, 0.0, -2.006], [-2.006, 1.294, -2.006], [-6.018, 2.846, 0.0], [-2.006, 2.846, 0.0], [-4.012, 4.398, 0.0], [-8.024, 4.398, 0.0], [-4.012, 0.0, 2.006], [-6.018, 1.294, 2.006], [-8.024, 0.0, 2.006], [-2.006, 1.294, 2.006], [-6.018, 2.846, 4.012], [-2.006, 2.846, 4.012], [-4.012, 4.398, 4.012], [-8.024, 4.398, 4.012], [-4.012, 0.0, 6.018], [-6.018, 1.294, 6.018], [-8.024, 0.0, 6.018], [-2.006, 1.294, 6.018], [-3.994, 4.372, 7.976], [-0.019, 4.38, 8.022], [-6.019, 2.85, 8.028], [-2.005, 2.804, 8.085], [-3.953, 5.627, 9.984], [-0.065, 5.66, 10.034], [-6.025, 1.177, 9.971], [-2.011, 1.323, 10.169], [-3.97, 4.304, 11.888], [-6.016, 2.827, 11.821], [-7.922, 4.517, 12.087], [-2.042, 2.531, 12.494], [-5.657, 5.275, 13.681], [-5.816, 2.63, 14.463], [-0.985, 4.485, 14.425], [-3.213, 5.745, 14.726], [-3.81, 3.573, 15.548], [-7.344, 5.872, 15.869], [-1.572, 1.65, 15.831], [-4.807, 0.842, 16.581], [-6.568, 3.556, 16.751], [-0.951, 3.398, 18.297], [-2.532, 0.594, 18.41], [-3.904, 3.449, 18.512], [-7.562, 0.56, 18.482], [-6.773, 3.411, 20.175], [-4.737, 0.574, 20.185], [-1.727, 4.831, 20.809], [-1.734, 1.992, 20.895], [-7.28, 0.561, 21.426], [-4.211, 3.428, 21.422], [-3.29, 0.559, 22.949], [-0.165, 3.41, 22.908], [-5.717, 1.998, 23.528], [-5.741, 4.833, 23.57], [-0.721, 0.519, 24.135], [-2.747, 3.438, 24.128]]}}], "notes_on_the_results": {"notes": ["in cell 1 the two interfaces together are rich in the semiconductor's anions, as the search could choose among a face's endings and add atoms; a real contact with fewer to draw on could have another barrier", "in its cell the two crystals have mixed, so the interface isn't abrupt: the barrier there is that of the mixed layer found, and not of the contact's own crystal and face, and the interface energy includes the heat of that reaction, as far as this thin cell and short search let it go", "the search could add or remove atoms at the chemical potentials given, as if from a reservoir, and the interface energy includes what that gained; had the two crystals been their only source, with pure elements left over or the alloy's proportions shifted, the same cells would give 0.27 J/m², or less if those elements reacted in turn"]}, "run_times": ["structure search with the learned potential PET-MAD (84 atoms): 493 s on 16 vCPUs (AMD EPYC).", "r²SCAN relaxation in our DFT code (84 atoms): 57 s on 16 vCPUs (AMD EPYC).", "r²SCAN single point in our DFT code (84 atoms): 254 s on 16 vCPUs (AMD EPYC)."]}